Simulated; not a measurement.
{"fragment": "CH3CC", "formula": "C3H3", "face": "Ni(111)", "about": "Part of a network of reactions for the thermal atomic layer deposition of Ni on itself. The slab was cut from the crystal at rev-vdW-DF2's lattice (a = 3.497 Å), and is 6.1 Å thick, with its lowest 50% of atoms held. It's a magnet in rev-vdW-DF2, with up to 0.7 μB on an atom, and the learned potentials that proposed its structures take no spin. In rev-vdW-DF2's tests of this slab with Cl, CO and an adatom, a finer k-mesh than the energies' moved an energy of adsorption by up to 0.01 eV (0.8%), a wider cell (where the site was the same) by 0.007 eV (0.4%), and more held layers by 0.01 eV (0.6%), where the percentages are of those energies' mean size. r²SCAN+rVV10 makes the clean slab a stronger magnet than rev-vdW-DF2 does (0.81 μB an atom against 0.65), and can stand apart on it: counted from CH₄ and H₂, it puts a C atom 0.48 eV higher, against at most 0.13 on the pure metals without spin.", "method": "Plane-wave PAW DFT. rev-vdW-DF2 made the structures and vibrations, from starts that learned potentials proposed, and r²SCAN+rVV10, optB88-vdW and RPBE are single points on those structures. optB88-vdW is close kin to rev-vdW-DF2, so their agreement shows little, and RPBE has no dispersion, so it binds large fragments too weakly. A star marks what is adsorbed. Each fragment is alone in its cell on a clean face, where a film that grows is crowded and rough. Energies are electronic, with no zero-point energy unless they say so. The slab is Ni64, with its lowest 32 atoms held, in a cell of 0.85 nm² by 22.5 Å, with a dipole correction. Its k-mesh is 2×2 shifted for structures and 3×3 shifted for energies, which are extrapolated from a Gaussian smearing of 0.2 eV. Each energy had a search for lower electronic states. rev-vdW-DF2's also tested for a magnet, and the other methods have spin only where it found one. Free molecules and solids were relaxed in rev-vdW-DF2 too, in cells and meshes of their own, and each method has one cutoff for them and the slab. Atoms count as bonded within 1.22 times the sum of their covalent radii plus 0.1 Å, and hollows of different stacking aren't told apart. Wavenumbers are with the slab held still, so by the reduced mass the stretch of a bond to one of its atoms is too low, by up to about half where that atom is much the lighter.", "search": "The learned potential PET-MAD relaxed 112 starts, which were made by docking it at random sites. It then tried 64 changes to the lowest. Another learned potential relaxed 144 more starts. DFT relaxed 2 of the proposed structures.", "known_errors": ["Against 9 binding energies of H, O and small molecules on Ru, Rh and Ir, derived from measurements, the mean absolute error was 0.33 eV (29% of the mean size) in rev-vdW-DF2, 0.49 (43%) in r²SCAN+rVV10, 0.33 (29%) in optB88-vdW and 0.29 (25%) in RPBE. In rev-vdW-DF2, all of them were too strong. RPBE's error is mostly that of NH₃ and two alkanes, which it binds too weakly or not at all. In rev-vdW-DF2, 7 differences between them of over 0.2 eV (0.61 on average) were 25% off, and 100% had the right sign. So rev-vdW-DF2 missed our pass mark (0.2 eV and 25%, with differences under 50% off and 85% right in sign). Trends between faces are barely tested. No measured case had a halogen, a precursor or a large ligand, or was on Mo or a compound.", "A random 75 early fragments were searched again, about three times as hard and from another seed. In rev-vdW-DF2 that found a state over 0.1 eV lower (3% of a mean formation energy) in 6 of them, by at most 0.8 eV. The larger ones among them had had about 50 to 65 starts on PET-MAD, where later ones have 112."], "formation_energy_eV": {"reaction": "3 CH4(g) → CH3CC* + 4.5 H2(g)", "rev-vdW-DF2": 2.93, "r²SCAN+rVV10": 3.3, "optB88-vdW": 2.99, "RPBE": 3.98, "range": "1.05 eV, 32% of their mean size (0.37 eV without RPBE)", "signs": "agree"}, "in_rev-vdW-DF2": {"bonded": "C to 3 Ni (×2)", "bonds_to_the_slab_Å": {"C1–Ni(s)": [1.81, 1.92, 1.92], "C2–Ni(s)": [2.07, 2.09, 2.09]}, "own_bonds_Å": {"C1–C2": 1.36, "C2–C3": 1.5, "C3–H4": 1.1, "C3–H5": 1.1, "C3–H6": 1.1}, "bader_charge_e": -0.61, "bader_charges_e": {"C1": -0.46, "C2": -0.29, "C3": 0.05, "H4": 0.02, "H5": 0.04, "H6": 0.04}, "work_function_eV": {"clean": 5.33, "with_it": 4.81}, "d_band_centre_of_the_bonded_atoms_when_clean_eV": -1.46, "moment_of_the_cell_μB": {"clean": 41.45, "with_it": 40.12}, "largest_move_of_a_slab_atom_Å": 0.12, "wavenumbers_cm-1": "91 110 158 293 317 328 404 559 911 959 1022 1334 1408 1422 1431 2935 3000 3014", "structure_Å": "C1 0.00 0.00 1.18; C2 -1.14 -0.65 1.54; C3 -1.74 -0.99 2.87; H4 -2.69 -1.53 2.79; H5 -1.03 -1.63 3.44; H6 -1.90 -0.07 3.44; Ni(s) -1.32 0.79 0.04; Ni(s) 0.01 -1.53 0.04; Ni(s) 1.26 0.73 0.11; Ni(s) -2.44 -1.40 0.11"}, "run_times": ["a search for a fragment's poses with the learned potential PET-MAD (70 atoms): 386 s on 16 vCPUs (AMD EPYC).", "relaxations with a learned potential, and not DFT (70 atoms): 23 s on one shared H100.", "rev-vdW-DF2 relaxation of a slab, 3 runs (64 to 70 atoms): 78 to 250 s each on 16 vCPUs (AMD EPYC, Intel Xeon).", "rev-vdW-DF2 single point on a slab, with a search for lower electronic states, 3 runs (64 to 70 atoms): 145 to 196 s each on 16 vCPUs (AMD EPYC, Intel Xeon).", "r²SCAN+rVV10 single point on a slab, with a search for lower electronic states, 2 runs (64 to 70 atoms): 410 to 550 s each on 16 vCPUs (AMD EPYC, Intel Xeon).", "optB88-vdW single point on a slab, with a search for lower electronic states, 2 runs (64 to 70 atoms): 158 to 248 s each on 16 vCPUs (AMD EPYC).", "RPBE single point on a slab, with a search for lower electronic states, 2 runs (64 to 70 atoms): 138 to 316 s each on 16 vCPUs (AMD EPYC, Intel Xeon).", "rev-vdW-DF2 force constants of an adsorbate by finite differences in the DFT code (70 atoms): 1,421 s on 16 vCPUs (AMD EPYC)."]}